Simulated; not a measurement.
{"formula": "La4FeRu3As4O4", "space_group": "P-4m2", "property": "altermagnetism and spin splitting", "method": {"name": "r²SCAN", "program": "dft", "known_error": "Its classing of a given order agreed with a second analysis for all 137 antiferromagnets in our tests, so it is as sure as the calculated order and structure."}, "notes": ["In the calculated order, spins are opposed in all of the Fe–Fe pairs at 4.10 Å and in none at 5.80 Å. The real crystal's pattern can be another.", "The remaining notes are on the crystal's structure and ground state.", "r²SCAN can give a metal moments that are too large, or that the real one lacks, and can choose the wrong order."], "values": {"is_altermagnet": false, "largest_spin_moment_within_a_sphere_μB": 2.7}, "structure": {"cell": {"a": 4.103, "c": 17.284}, "sites": [["La", "2g", 0, 0.5, 0.182], ["La", "2g", 0, 0.5, 0.6782], ["Fe", "1a", 0, 0, 0], ["Ru", "1b", 0.5, 0.5, 0], ["Ru", "1c", 0.5, 0.5, 0.5], ["Ru", "1d", 0, 0, 0.5], ["As", "2g", 0, 0.5, 0.4258], ["As", "2g", 0, 0.5, 0.9247], ["O", "2e", 0, 0, 0.2514], ["O", "2f", 0.5, 0.5, 0.2506]], "relaxed_in": "r²SCAN", "starting_structure": "a calculated one from the Alexandria database"}, "ground_state": {"method": "r²SCAN", "program": "dft", "energy_above_hull_meV_per_atom": 20, "magnetic_order": "antiferromagnetic"}, "notes_on_the_results": {"notes": ["It isn't an altermagnet, since a translation takes one spin's atoms to the other's, which makes the two spins' bands the same at every k-point. None of the orders that were searched is one."]}}